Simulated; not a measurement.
{"formula": "Sr2AgZn4Sn3", "space_group": "P-4m2", "property": "Mössbauer parameters", "of": {"nucleus": "119Sn"}, "method": {"name": "r²SCAN", "program": "dft", "known_error": "In our tests its isomer shifts missed 27 measured ones by 0.12 mm/s on average, and its splittings were typically a quarter off, and too large for tin(II)."}, "notes": ["The parameters are for atoms at rest. Velocities are for the γ ray of 23.87 keV. The splitting has the sign of eQVzz, for the excited level's tabulated quadrupole moment Q of −132 mb (Stone, IAEA, INDC(NDS)-0833, 2021). A site's number counts its element's sites in the structure's order.", "The isomer shift is against CaSnO₃ or SnO₂, from the density at the nucleus by a straight line that is fitted to the measured shifts of 27 sites. How well it ranks similar crystals hasn't been tested.", "Spin–orbit coupling is left out, which can move the gradients at and beside Sn. In our tests it moved some heavy elements' by next to nothing, and Bi's in Bi₂Se₃ by over half."], "structure": {"cell": {"a": 4.509, "c": 11.423}, "sites": [["Sr", "2g", 0, 0.5, 0.2503], ["Ag", "1a", 0, 0, 0], ["Zn", "1c", 0.5, 0.5, 0.5], ["Zn", "1d", 0, 0, 0.5], ["Zn", "2g", 0, 0.5, 0.8679], ["Sn", "1b", 0.5, 0.5, 0], ["Sn", "2g", 0, 0.5, 0.6358]], "relaxed_in": "r²SCAN", "starting_structure": "a calculated one from the Alexandria database"}, "values": {"sites": {"Sn1": {"isomer_shift_mm_per_s": 1.88, "quadrupole_splitting_mm_per_s": 1.07, "Vzz_1e21_V_per_m2": -13.0, "asymmetry": 0, "Vzz_axis": "along c"}, "Sn2": {"isomer_shift_mm_per_s": 1.83, "quadrupole_splitting_mm_per_s": -0.05, "Vzz_1e21_V_per_m2": 0.59, "asymmetry": 0.48, "Vzz_axis": "at right angles to c"}}, "mean_isomer_shift_mm_per_s": 1.84}, "ground_state": {"method": "r²SCAN", "program": "dft", "energy_above_hull_meV_per_atom": 19, "magnetic_order": "none"}, "notes_on_the_results": {"notes": ["At Sn2, a coarser mesh of k-points changes the quadrupole splitting by 0.01 mm/s.", "By Löwdin's projections, Sn1's valence shell holds 1.55 s and 3.55 p electrons, of which the p orbital along the axis of Vzz holds 1.25 electrons, and the two across it 1.15 each on average; Sn2's valence shell holds 1.50 s and 3.71 p electrons, of which the p orbital along the axis of Vzz holds 1.22 electrons, and the two across it 1.24 each on average. These counts move charge from anions to cations, so they compare only between sites with like neighbours, and to about 0.03 electron. In our tests an imbalance of under 0.2 electron followed the gradient poorly. In a few test crystals an s electron was worth about +3.6 mm/s of shift, and a p electron −0.4."]}, "run_times": {"this_property": ["r²SCAN single point with electric field gradients (10 atoms, 1,620 k-points): 30 s on 16 vCPUs (AMD EPYC).", "r²SCAN single point with electric field gradients (10 atoms, 784 k-points): 51 s on 4 vCPUs (AMD EPYC).", "r²SCAN single point (10 atoms, 384 k-points): 44 s on 4 vCPUs (AMD EPYC).", "Together these used 14 vCPU-minutes."]}}